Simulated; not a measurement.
{"formula": "LiFeCr4O8", "space_group": "F-43m", "property": "refractive index and optical absorption", "method": {"name": "r²SCAN+U by independent particles, moved to HSE06's gap, without excitons, local fields, phonons or spin–orbit coupling", "program": "dft", "known_error": "We have no test on magnets, and in our tests on 54 other crystals with direct gaps over 1.2 eV, it missed the refractive index measured below the gap by 3% on average."}, "notes": ["In a magnet one shift for all transitions is crude, and those within an ion's own shell, which colour many such crystals, are missing. Its magnetic order, with its orbitals, has less symmetry than the given structure, and so adds to any difference between polarisations. Domains, or warmth, would average that part out.", "The onsets share the error of HSE06's gap. In our tests on 44 magnetic insulators of 3d metals, HSE06 missed the measured gap, mostly an edge of absorption, by 0.7 eV on average, and was usually too wide.", "The remaining notes are on the crystal's structure and ground state.", "In our tests on oxides, the gap in r²SCAN with a U missed measured ones by 0.5 eV on average, and was about as often too wide as too narrow.", "r²SCAN+U can choose the wrong magnetic order, or give one to a crystal that really has none."], "caution": "Some of these results are doubtful; see the notes after them.", "values": {"refractive_index_at_long_wavelengths": 2.18, "electronic_permittivity": 4.75, "refractive_index_at_589_nm": 2.29, "abbe_number": 11, "onset_of_direct_absorption_at_1_per_μm_eV": 2.9, "onset_above_band_gap_eV": 0.17, "onset_of_direct_absorption_at_10_per_μm_eV": 3.21, "direct_absorption_at_589_nm_per_μm": 0, "efficiency_of_an_ideal_solar_cell_0.5_μm_thick_by_direct_absorption_percent": 5.4}, "structure": {"cell": {"a": 8.289}, "sites": [["Li", "4a", 0, 0, 0], ["Fe", "4c", 0.25, 0.25, 0.25], ["Cr", "16e", 0.6278, 0.6278, 0.6278], ["O", "16e", 0.3832, 0.3832, 0.3832], ["O", "16e", 0.8631, 0.8631, 0.8631]], "relaxed_in": "r²SCAN+U (U = 2.5 eV on Fe and 1 eV on Cr)", "starting_structure": "a calculated one, made by putting other elements into a structure from the Materials Project or the Crystallography Open Database and relaxing it with the learned potential PET-OMat"}, "ground_state": {"method": "r²SCAN+U", "program": "dft", "energy_above_hull_meV_per_atom": 0, "magnetic_order": "ferrimagnetic", "kind_of_order_is_decided_in_this_method": false}, "notes_on_the_results": {"notes": ["Every transition is moved up by 1.12 eV, which makes the least direct gap 2.90 eV, as in HSE06. The band gap in HSE06 is 2.72 eV, and without phonons nothing is absorbed between the two.", "The transition across r²SCAN+U's least direct gap, at X, is weak: its Kane energy 2|p|²/m is 0.16 eV, as a mean over polarisations. That is summed over the 2 transitions within about 0.03 eV of the lowest. No transition at that point up to 3.0 eV higher has a mean Kane energy of 1 eV.", "The polarisations' onsets lie close together: their spread, from where one reaches 1 per μm to where all do, is 0.01 eV.", "Up to 10 eV, the mean ε₂, smoothed by 0.1 eV, has peaks of 3.3 at 3.9 eV and 7.1 at 7.4 eV.", "Sunlight (AM1.5G) offers 3.8 mA/cm² above the band gap of 2.72 eV, of which a film 500 nm thick on a mirror, with no reflection at its front, absorbs 2.4 by direct transitions. With only the radiative loss of a perfect absorber with that gap, a film's efficiency would be 5.4%.", "The order of its spins splits polarisations that the given structure makes alike, so the spread of the onsets is unsure, and the birefringence may owe something to that order.", "The remaining notes are on the crystal's structure and ground state.", "The magnetic order is undecided, since the lowest states are too close to rank with confidence.", "In its magnetic order, a distortion strains the crystal by up to 0.9% and shifts atoms by up to 0.01 Å, which is averaged out in the structure that is given."]}, "run_times": {"this_property": ["HSE06 single point with band energies (14 atoms, 4×4×4 k-mesh, bands at 1 k-point, spin-polarised): 25 s on 16 vCPUs (AMD EPYC).", "r²SCAN+U single point with independent-particle optics (14 atoms, 7×7×7 k-mesh, 122 bands, k·p interpolation between the k-points, spin-polarised): 3.3 min on 4 vCPUs (Intel Xeon).", "r²SCAN+U single point with independent-particle optics (14 atoms, 7×7×7 k-mesh, 1 k-point for the optics, 44 empty bands, spin-polarised): 2.4 min on 4 vCPUs (Intel Xeon).", "Together these used 29 vCPU-minutes."]}}